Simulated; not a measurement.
{"material": "amorphous Ni₅₆B₂₃Mo₂₁", "nominal_atomic_percent": {"B": 23.0, "Mo": 21.0, "Ni": 56.0}, "how_its_cells_were_made": "The learned potential PET-MAD-S 1.6 cooled 6 melts of about 100 atoms (starting temperature 2900 to 3300 K) at 79 to 91 K/ps, with its pressure corrected to DFT's, to 45% of their starting temperature, and then to 300 K in a few ps. VASP, in r²SCAN at one k-point, without spin, then relaxed each glass's atoms and volume at 0 K. So fast a quench leaves more disorder than a real glass has, and the composition may really crystallise or unmix.", "cell": "Number 4 of 6. One cell's values scatter about the glass's.", "atoms_in_the_cell": {"B": 24, "Mo": 22, "Ni": 58}, "structure": {"method": "A learned potential's quench, relaxed in r²SCAN by VASP.", "cubic_cell_side_angstrom": 10.311, "positions_angstrom": {"B": [[10.05, 2.74, 2.08], [4.73, 9.73, 9.98], [7.75, 3.22, 5.18], [4.85, 9.8, 2.93], [2.02, 0.48, 8.54], [5.59, 4.46, 6.95], [0.24, 3.46, 9.03], [0.02, 5.18, 5.25], [1.22, 3.85, 1.94], [5.09, 10.29, 7.2], [7.23, 4.66, 2.87], [7.87, 8.89, 5.41], [8.98, 4.55, 8.88], [8.93, 0.6, 7.35], [3.95, 7.17, 5.72], [4.61, 2.9, 3.98], [7.85, 9.0, 1.54], [5.28, 4.67, 0.03], [2.65, 3.23, 7.13], [3.87, 5.62, 9.56], [7.2, 2.02, 10.25], [3.84, 5.53, 2.65], [0.04, 6.51, 1.53], [1.21, 10.31, 5.43]], "Mo": [[0.76, 1.63, 6.82], [3.12, 1.0, 0.28], [1.77, 6.63, 5.58], [7.76, 4.76, 6.83], [4.41, 3.52, 8.61], [0.09, 0.92, 3.7], [4.89, 0.73, 5.02], [5.84, 6.1, 8.52], [9.6, 7.18, 6.23], [3.5, 7.68, 3.46], [2.71, 7.3, 7.92], [2.45, 1.79, 4.83], [6.4, 2.34, 6.93], [9.64, 8.56, 0.2], [10.24, 0.65, 9.31], [0.98, 9.08, 7.37], [5.68, 8.5, 4.72], [7.44, 10.1, 3.55], [6.15, 0.26, 1.07], [3.11, 3.96, 0.71], [8.83, 0.79, 1.3], [3.16, 9.34, 5.74]], "Ni": [[9.58, 9.0, 2.78], [2.1, 4.83, 8.67], [3.93, 5.42, 4.6], [5.93, 6.19, 3.3], [6.27, 9.14, 8.84], [5.29, 2.62, 0.49], [1.93, 1.96, 2.4], [4.39, 1.53, 2.52], [9.21, 4.68, 2.13], [9.68, 3.34, 5.71], [8.45, 5.08, 4.43], [3.69, 5.32, 6.95], [0.03, 4.95, 7.43], [8.97, 3.18, 0.08], [7.9, 7.38, 4.28], [8.39, 6.51, 8.43], [8.91, 2.66, 7.91], [9.53, 9.79, 5.69], [10.2, 6.58, 3.63], [1.81, 5.74, 2.43], [7.25, 2.93, 1.71], [5.21, 4.03, 2.42], [1.34, 8.04, 1.94], [8.32, 7.04, 2.07], [6.0, 8.26, 2.16], [2.72, 10.11, 3.2], [1.76, 9.01, 9.85], [6.49, 2.09, 3.81], [3.72, 8.98, 1.28], [0.58, 3.75, 3.74], [4.67, 6.31, 1.12], [3.54, 1.38, 7.25], [1.04, 8.66, 4.35], [6.14, 4.22, 4.73], [0.96, 0.02, 1.42], [7.75, 0.7, 8.98], [0.43, 6.96, 8.85], [5.77, 6.21, 5.87], [3.58, 9.64, 8.39], [2.03, 2.46, 8.85], [7.25, 7.66, 6.8], [4.98, 8.14, 7.15], [8.27, 1.39, 5.5], [2.96, 3.8, 3.31], [8.83, 8.92, 8.1], [1.79, 4.17, 5.72], [6.97, 3.81, 9.24], [6.89, 5.32, 1.01], [7.16, 7.64, 0.05], [7.0, 10.09, 6.7], [2.35, 6.66, 0.15], [0.69, 4.85, 0.29], [8.71, 2.67, 3.51], [5.35, 1.12, 8.94], [8.98, 5.92, 0.13], [4.41, 7.8, 9.65], [0.81, 2.42, 0.48], [4.26, 3.26, 5.88]]}}, "density": {"method": "The volume that VASP's r²SCAN gave after the learned potential's quench.", "known_error": "Against 31 measured amorphous metals it was 3% high on average, and its root-mean-square error in a change was 9%.", "g_per_cm3": 8.75}, "resistivity": {"method": "Calculated by the Kubo–Greenwood formula, in r²SCAN without spin, by our plane-wave PAW DFT code, at 500 eV on a shifted 3×3×3 mesh. The formula's delta function is broadened to a half-width of 0.1 eV at 1/e of its height. The conductivity is averaged over the axes. The structure is VASP's relaxed one, with no thermal motion, so the temperature enters only by the Fermi function. Spin–orbit coupling, localisation beyond the cell, and a real sample's impurities, voids and surfaces are left out.", "known_error": "It narrowly missed our bar on 93 measured amorphous metals with under 40% of Mn, Fe and Co. It was about 10% low on average, and the root-mean-square error of the logarithm was 26% (32% among films), against 53% for one constant. By a split made afterwards, the 71 that are based on transition metals give 21% against 28%, with 83% of clearly different pairs in the right order, where our bar is 85%. All ten that measure over 300 µΩ cm came out at 0.4 to 0.7 of that. Only one of the 93 held nitrogen, and none was a boride or phosphide of an early transition metal.", "at_300_k_microohm_cm": 136.0, "at_other_broadenings_microohm_cm": {"0.05 eV": 136.0, "0.2 eV": 137.0, "0.4 eV": 135.0}, "notes_on_the_results": {"cautions": ["Among the checked alloys that were calculated at 100 to 200 µΩ cm, one constant did as well as this method (22%), so a small difference from another such alloy may not be real."]}}, "density_of_states": {"method": "Our sums over the same levels, in r²SCAN without spin, by our plane-wave PAW DFT code, each broadened by exp(−x²/s²) with s = 0.15 eV, and counting both spins.", "known_error": "It wasn't checked against measurements. A measured Sommerfeld coefficient is larger than the bare one, by the electrons' coupling to vibrations and spins.", "at_the_fermi_level_per_ev_and_atom": 0.73}, "run_times": ["r²SCAN ground state and Kubo–Greenwood sums in our DFT code (104 atoms): 217 s on 16 vCPUs (AMD EPYC)."]}